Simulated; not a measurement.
{"formula": "SrMoO4", "space_group": "I4_1/a", "property": "core-level shift in X-ray photoemission", "of": {"line": "Sr 3d", "reference": "strontium, in space group 225"}, "method": {"name": "r²SCAN without spin–orbit coupling, with a core electron taken out of one atom in a supercell of 96 atoms, and the valence electrons relaxed (ΔSCF). Our own script subtracts the reference crystal's result", "program": "VASP 6.6.1, with our DFT code and pydefect 0.10.1 for a charged supercell's images", "known_error": "In our tests on 16 lines of oxides with a gap, 11 shifts were 0.4 to 1.5 eV above the measured ones, by 1.1 on average, and the others, which were Ti's and those of the narrow-gap Bi₂O₂Se, were up to 0.8 below them."}, "notes": ["The hole leaves the supercell charged. The screening part includes a correction of +0.53 eV for its periodic images, with the electrons' permittivity of 3.5 that our DFT code gives in r²SCAN.", "Counted from the valence band's top, as the known error's measurements of such crystals are too, a shift tells as much of that top as of the atom's charge. Counted from the Fermi level, as most spectra are, the line would lie higher by up to that top's real distance from the conduction band. The top is r²SCAN's, whose error differs between kinds of state, so a small shift between two crystals with unlike tops may be the functional's.", "A positive shift is a higher binding energy than the reference's. The initial-state part is from the level's depth in the ground state, and the screening part is positive where the hole is screened less well than in the reference. Satellites, vibrations and surfaces are left out.", "The level's depth is from the crystal's own cell, and the screening part from two runs of the supercell with the same settings, with the hole and without. There the hole's atom is a species of its own, and the others may have softer PAW files.", "The reference was calculated at its measured structure.", "The remaining notes are on the crystal's structure and ground state.", "In a wide-gap oxide of Ti, V, Nb, Ta, Mo or W, the gap in r²SCAN is typically 0 to 15% below the measured edge of absorption, by our tests."], "caution": "The crystal's structure or ground state is in some doubt; see the notes after the results.", "structure": {"origin_choice": 2, "cell": {"a": 5.411, "c": 11.984}, "sites": [["Sr", "4a", 0, 0.25, 0.125], ["Mo", "4b", 0, 0.25, 0.625], ["O", "16f", 0.1379, 0.0137, 0.7065]], "relaxed_in": "r²SCAN", "starting_structure": "a measured one from the Crystallography Open Database"}, "values": {"binding_energy_from_the_valence_band_top_eV": 130.75, "binding_energy_shift_eV": -3.45, "initial_state_part_eV": -5.38, "screening_part_eV": 1.93, "counted_from": "the valence band's top", "reference_counted_from": "the Fermi level"}, "ground_state": {"method": "r²SCAN", "program": "our DFT code", "energy_above_hull_meV_per_atom": 0, "magnetic_order": "none"}, "notes_on_the_results": {"notes": ["The remaining notes are on the crystal's structure and ground state.", "Learned potentials relaxed some other structures of this formula and put them higher, and DFT didn't calculate them, so one may still be lower."]}, "run_times": {"this_property": ["Our DFT code, r²SCAN DFPT permittivity and Born charges with their ground state (12 atoms, 75 k-points, 75-point k-mesh for the density and further k-points of its own for the field's response): 7 s on 16 vCPUs (AMD EPYC).", "pydefect, image-charge correction: 1 s on 4 vCPUs (AMD EPYC).", "Its runs, timed or not, include those on its reference."]}}